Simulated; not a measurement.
{"subject": "Diffusion of one Os adatom on Ni(100)", "series": ["Adatoms on Ni(100), in which the adatom changes", "Os adatoms on metals' fcc (100) faces, in which the substrate's metal changes"], "substrate": "The cell has Ni₈₀ and one adatom, in 10.05 × 10.05 Å at 90°, and is 23.0 Å high. It was cut from the fcc crystal (a = 3.554 Å in RPBE), with close-packed rows along x, and its lowest 32 atoms are held. In RPBE the slab's moments of over 0.3 μB are all parallel. The clean slab was relaxed in each semilocal method, also from one random shake, which found nothing lower by over 0.02 eV. No other reconstruction was tried, whatever the real face does.", "method": {"RPBE": "Plane-wave PAW in the DFT code, with a cutoff of 420 eV (the middle of a smooth one), 3 × 3 k-points centred on Γ, Gaussian smearing of 0.15 eV extrapolated to zero, and a dipole correction. Spin is collinear, with a free moment. Each site and saddle is converged to 0.03 eV/Å on DFT's own forces, and each saddle's DFT curvature along its path is negative or nearly zero, unless a doubt says otherwise. Forces had an SCF tolerance of 1e-6 eV an atom, which is looser than the default. Each energy had the default, and the program's search for lower electronic states. In a magnetic slab that search keeps the order of the slab's moments.", "r²SCAN+rVV10": "Converged in the same way at its own lattice constant (-2.5%), with a cutoff of 570 eV. Its points began at RPBE's, and it had no search of its own for other sites or paths.", "search": "The learned potential PET-OMat-S v1.0.0, corrected to this case's 15 RPBE points, proposed the structures. From 5 unlike places it found 1 site and traced 1 path between sites, and 2 exchanges with one surface atom, of which DFT followed the lowest if it came within about 0.6 eV of the hops. Every energy here is DFT's, but which sites a saddle joins, and the stability of each point in other directions, rest on that corrected potential.", "left_out": "The energies have no zero-point or thermal part, and no spin–orbit coupling. The cell is neutral, and the surface has no defects but those named."}, "known_errors": ["Against 87 measured barriers on flat faces, mostly of metals, r²SCAN+rVV10's median error is 26% (0.08 eV), more often too high than too low, which misses our mark of 20%. Between cases that share an adatom or a substrate and differ by over 0.1 eV, it has the right order in 169 of 186 pairs, with a mean error of 47% of the mean difference. The measurements have errors too, and those of different laboratories sometimes differ severalfold. On the 67 that all three have, the median errors are 25% in r²SCAN+rVV10, 26% in PBEsol and 19% in RPBE.", "Against 26 measured adsorption energies of metal atoms, nearly all on metals, r²SCAN+rVV10's median error is 26% (0.53 eV; always guessing the measured median gives 15%), and it binds too strongly in 21. That misses our mark of 10%.", "A harder search from other starts, begun on another potential, was made for 24 random cases of this sort. It changed none of 31 barriers by over 0.03 eV, and 2 more had a value in only one of the searches. Rearranged structures are only met by chance, and it met one over 0.1 eV below the usual search's lowest in 1 of those cases. In one its lowest site was 1.6 eV (20%) higher.", "In 15 random cases on flat metals, two more layers with a finer k-mesh and more vacuum changed barriers by a mean of 0.01 eV (2% of their mean size) and at most 0.03 eV, and adsorption energies by a mean of 0.04 eV (1% or less of their mean size) and at most 0.14 eV. In 1 case the larger cell gave no barrier. In one more the two cells' lowest sites were unlike structures, 2.8 eV apart.", "In 11 random cases on flat metals, a wider cell changed barriers by a mean of 0.01 eV (3% of their mean size) and at most 0.07 eV, and adsorption energies by a mean of 0.04 eV (1% of their mean size) and at most 0.11 eV. In one more the two cells' lowest sites were unlike structures, 1.1 eV apart."], "meanings": "An adsorption energy is from the clean slab and the free atom, and is negative where the atom binds. A barrier for hopping is the highest saddle on the lowest route that was found from the adatom's lowest site to a copy of it, less that site's energy. A structure counts as rearranged, and not as a site, if an atom of the slab has left its place, or if the adatom lies over 2 Å below where it would touch the slab from above (by covalent radii). In an exchange the adatom takes a surface atom's place, and that atom becomes the adatom. Its barrier also counts from the lowest site.", "energies_eV": {"barrier for hopping, in the easiest direction": {"RPBE": 1.104, "r²SCAN+rVV10": 1.095}, "barrier for exchange with a surface atom": {"RPBE": 0.9, "r²SCAN+rVV10": 1.028}, "adsorption energy": {"RPBE": -5.281, "r²SCAN+rVV10": -6.203}}, "rates_per_second": {"about": "At 25, 100, 250 and 400 °C, for crossing one copy of that saddle from the site that its barrier counts from, by transition-state theory with no tunnelling or recrossing. Every method takes RPBE's prefactors, which treat the adatom alone, on a held slab, as a quantum harmonic oscillator. The prefactors haven't been checked against measurements, and an error of 0.1 eV in a barrier changes a rate 49-fold at 25 °C and 5.6-fold at 400 °C.", "hopping, in the easiest direction": {"prefactor": "2.6e12, 2.6e12, 2.6e12, 2.6e12 (from vibrations of 3.0, 3.0 and 4.0 THz at the site, and 3.3 and 4.3 THz across the saddle)", "RPBE": "5.7e-7, 3.2e-3, 6.0e1, 1.4e4", "r²SCAN+rVV10": "8.1e-7, 4.2e-3, 7.3e1, 1.6e4"}, "exchange with a surface atom": {"prefactor": "2.6e12, 2.6e12, 2.6e12, 2.6e12 (assumed to be that for hopping in the easiest direction, so these rates may be tenfold off or more)", "RPBE": "1.6e-3, 1.8e0, 5.6e3, 4.7e5", "r²SCAN+rVV10": "1.1e-5, 3.4e-2, 3.2e2, 5.2e4"}}, "routes_in_RPBE": {"barrier for hopping, in the easiest direction": "Routes of this height span the whole plane. On the corrected potential one of them has 1 move, of 2.5 Å, and advances by (2.5, 0.0) Å.", "barrier for exchange with a surface atom": "On the corrected potential the Ni atom that is pushed out ends 3.6 Å from where the adatom was."}, "sites_and_saddles_in_RPBE": {"lowest site": {"place": "a fourfold hollow", "nearest_neighbours_A": "4 Ni at 2.37", "height_over_the_clean_slab's_outermost_atom_A": 1.58, "most_displaced_atom_of_the_slab": "Ni, by 0.11 Å", "adatom's_Bader_charge_e": -0.19, "adatom's_Hirshfeld_moment_muB_along_the_top_layer's": 2.05, "change_in_the_work_function_eV": -0.21, "atoms_around_the_adatom_A": "Os 0.00 0.00 0.00; Ni -1.30 1.30 -1.49; Ni -1.30 -1.31 -1.49; Ni 1.31 1.30 -1.49; Ni 1.31 -1.31 -1.49; Ni 0.00 0.00 -3.25; Ni 0.00 2.51 -3.29; Ni -2.51 0.00 -3.29; Ni 0.00 -2.52 -3.29; Ni 2.52 0.00 -3.29"}, "saddle of the hop": {"energy_over_the_lowest_site_eV": 1.104, "place": "a bridge", "nearest_neighbours_A": "2 Ni at 2.26", "height_over_the_clean_slab's_outermost_atom_A": 1.71, "most_displaced_atom_of_the_slab": "Ni, by 0.17 Å", "adatom's_Bader_charge_e": -0.11, "adatom's_Hirshfeld_moment_muB_along_the_top_layer's": 2.62, "change_in_the_work_function_eV": -0.23, "adatom's_rough_share_of_the_motion_along_the_path": 0.9, "atoms_around_the_adatom_A": "Os 0.00 0.00 0.00; Ni -1.42 0.00 -1.76; Ni 1.43 0.00 -1.76; Ni -1.25 2.47 -1.64; Ni -1.25 -2.47 -1.64; Ni 1.25 2.47 -1.64; Ni 1.25 -2.47 -1.64; Ni 0.00 1.26 -3.43; Ni 0.00 -1.26 -3.43; Ni -3.81 0.00 -1.76; Ni 3.81 0.00 -1.76"}, "saddle of the exchange": {"energy_over_the_lowest_site_eV": 0.9, "nearest_neighbours_A": "1 Ni at 2.29, 2 Ni at 2.30, 1 Ni at 2.53, 1 Ni at 2.65", "height_over_the_clean_slab's_outermost_atom_A": 1.01, "most_displaced_atom_of_the_slab": "Ni, by 1.40 Å, with its neighbours 1 Ni at 2.25, 1 Ni at 2.26, 1 Os at 2.29 Å", "adatom's_Bader_charge_e": -0.16, "adatom's_Hirshfeld_moment_muB_along_the_top_layer's": 1.69, "change_in_the_work_function_eV": 0.04, "adatom's_rough_share_of_the_motion_along_the_path": 0.4, "atoms_around_the_adatom_A": "Os 0.00 0.00 0.00; Ni -1.62 -1.62 -0.14; Ni -0.96 1.84 -0.99; Ni 1.84 -0.96 -0.99; Ni 1.66 1.66 -0.94; Ni 0.36 0.36 -2.60; Ni -2.12 0.42 -2.68; Ni 0.42 -2.12 -2.68; Ni -3.51 -0.77 -1.02; Ni -0.77 -3.51 -1.02; Ni -2.07 -2.07 -2.65; Ni -3.42 1.71 -1.04; Ni 1.71 -3.42 -1.04; Ni 2.91 0.41 -2.75; Ni 0.41 2.91 -2.75"}, "end of the exchange": {"nearest_neighbours_A": "1 Ni at 2.38, 2 Ni at 2.48, 3 Ni at 2.52, 1 Ni at 2.54, 2 Ni at 2.56", "height_over_the_clean_slab's_outermost_atom_A": 0.07, "most_displaced_atom_of_the_slab": "Ni, by 2.43 Å, with its neighbours 1 Os at 2.38, 2 Ni at 2.42, 1 Ni at 2.43 Å", "place": "in the place of the atom that it pushed out", "adatom's_Bader_charge_e": -0.21, "adatom's_Hirshfeld_moment_muB_along_the_top_layer's": 0.93, "change_in_the_work_function_eV": -0.21, "atoms_around_the_adatom_A": "Os 0.00 0.00 0.00; Ni -1.26 -1.25 1.59; Ni 0.00 2.48 -0.05; Ni 2.48 0.00 -0.06; Ni -1.26 -1.26 -1.77; Ni -1.26 1.25 -1.79; Ni 1.25 -1.26 -1.79; Ni 1.26 1.26 -1.81; Ni 0.01 -2.56 -0.02; Ni -2.56 0.01 -0.02; Ni 2.51 2.51 -0.07; Ni -2.52 2.51 -0.06; Ni 2.51 -2.52 -0.06; Ni -2.53 -2.53 -0.03; Ni -0.01 -0.01 -3.59"}}, "clean_surface": {"work_function_eV": {"RPBE": 4.72, "r²SCAN+rVV10": 5.06}, "top_layer's_d_band_centre_from_the_Fermi_level_eV": {"RPBE": {"Ni": -1.35}}, "largest_Hirshfeld_moment_of_an_atom_muB": {"RPBE": 0.75, "r²SCAN+rVV10": 0.79}}, "free_atom": {"moment_muB": {"RPBE": 4.0, "r²SCAN+rVV10": 4.0}}, "run_times": ["r²SCAN+rVV10 relaxation of a bulk metal in the DFT code (1 atoms): 9 s on 8 vCPUs (AMD EPYC).", "r²SCAN+rVV10 relaxation of a clean slab (80 atoms): 512 s on 16 vCPUs (AMD EPYC).", "RPBE relaxation of a bulk metal in the DFT code (1 atoms): 8 s on 8 vCPUs (AMD EPYC).", "RPBE relaxation of a clean slab, 2 runs (80 atoms): 27 to 224 s each on 16 vCPUs (AMD EPYC).", "search for sites and paths on the learned potential PET-OMat-S v1.0.0 (81 atoms): 103 s on 8 vCPUs (Intel Xeon).", "RPBE single points that steer the search in the DFT code, 4 runs (81 atoms): 14 to 17 s each on one H100.", "search for sites and paths on the learned potential PET-OMat-S v1.0.0, corrected to the DFT points so far, 3 runs (81 atoms): 107 to 126 s each on 8 vCPUs (AMD EPYC, Intel Xeon).", "RPBE points that settle a minimum, and its search for lower states, in the DFT code, 2 runs (81 atoms): 37 to 38 s each on one H100.", "RPBE points that settle a saddle, and its search for lower states, in the DFT code, 2 runs (81 atoms): 32 to 42 s each on one H100.", "RPBE single point of a clean slab, with the search for lower states, in the DFT code (80 atoms): 217 s on 16 vCPUs (AMD EPYC).", "RPBE states of a free atom in the DFT code (1 atoms): 55 s on 8 vCPUs (AMD EPYC).", "RPBE single points for the adatom's vibrations in the DFT code, 2 runs (81 atoms): 29 to 31 s each on one H100.", "r²SCAN+rVV10 single point of a clean slab, with the search for lower states, in the DFT code (80 atoms): 42 s on one H100.", "r²SCAN+rVV10 states of a free atom in the DFT code (1 atoms): 363 s on 8 vCPUs (AMD EPYC).", "r²SCAN+rVV10 points that settle a minimum, and its search for lower states, in the DFT code (81 atoms): 70 s on one H100.", "r²SCAN+rVV10 points that settle a saddle, and its search for lower states, in the DFT code, 2 runs (81 atoms): 62 to 78 s each on one H100."]}